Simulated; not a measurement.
{"formula": "TlICl4", "space_group": "Fddd", "property": "electric field gradients and quadrupole couplings", "method": {"name": "r²SCAN+rVV10", "program": "dft", "known_error": "In our tests on 74 crystals, 83 quadrupole couplings of various elements lay typically 10% from the measured ones, and within 25% four times in five, though small ones can be far off."}, "notes": ["The gradients are for atoms at rest. Vzz is the tensor's principal value of largest size. A coupling is the size of eQVzz/h, for the isotope's tabulated quadrupole moment Q (Stone, IAEA, INDC(NDS)-0833, 2021).", "Spin–orbit coupling is left out, which can move the gradients at and beside Tl and I. In our tests it moved some heavy elements' by next to nothing, and Bi's in Bi₂Se₃ by over half.", "We haven't compared a gradient at Tl with measurement, so the known error doesn't cover it.", "The remaining notes are on the crystal's structure and ground state.", "The gap of a halide in r²SCAN+rVV10 is typically 25 to 35% too narrow, by our tests.", "With spin–orbit coupling a gap in r²SCAN+rVV10 is usually too narrow, so it needn't be nearer the real one than the gap without."], "values": {"sites": {"Tl": {"Vzz_1e21_V_per_m2": -4.6, "asymmetry": 0.17}, "I": {"Vzz_1e21_V_per_m2": -185, "asymmetry": 0.01, "isotope": "127I", "quadrupole_coupling_size_MHz": 3075, "highest_NQR_line_MHz": 923}, "Cl": {"Vzz_1e21_V_per_m2": 22.4, "asymmetry": 0.17, "Vzz_axis": "towards a neighbouring I", "isotope": "35Cl", "quadrupole_coupling_size_MHz": 44.2, "highest_NQR_line_MHz": 22.2}}}, "structure": {"origin_choice": 2, "cell": {"a": 8.964, "b": 12.413, "c": 13.624}, "sites": [["Tl", "8a", 0.125, 0.125, 0.125], ["I", "8b", 0.125, 0.125, 0.625], ["Cl", "32h", 0.0723, 0.3612, 0.0068]], "relaxed_in": "r²SCAN+rVV10", "starting_structure": "a calculated one from the Alexandria database"}, "ground_state": {"method": "r²SCAN+rVV10", "program": "dft", "energy_above_hull_meV_per_atom": 60, "magnetic_order": "none"}, "notes_on_the_results": {"notes": ["By Löwdin's projections, Cl's p orbital along the axis of Vzz holds 1.53 electrons, and the two across it 1.92 each on average. These counts move charge from anions to cations, so they compare only between sites with like neighbours, and to about 0.03 electron. In our tests such counts followed large changes of a gradient, but not always those of about 10%."]}, "run_times": {"this_property": ["r²SCAN+rVV10 single point with electric field gradients (12 atoms, 105 k-points): 33 s on 4 vCPUs (Intel Xeon).", "r²SCAN+rVV10 single point (12 atoms, 105 k-points): 39 s on 4 vCPUs (Intel Xeon).", "Together these used 4.8 vCPU-minutes."]}}